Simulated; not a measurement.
{"formula": "Ba2CaMgAl2F14", "space_group": "C2/c", "property": "orbital make-up of the electronic states", "method": {"name": "r²SCAN, with Löwdin's projections of the states", "program": "our DFT code", "known_error": "In our tests on 61 crystals, our DFT code and VASP agreed within 0.05 eV on a centre and 1 point on a share nine times in ten, but another choice of orbitals often changes a share by 10 to 60% of itself, and typically moves a centre by 0.1 eV, or by 0.3 for an early metal's d and 0.7 for a metal's p."}, "notes": ["Our DFT code projects the states on free atoms' orbitals, made orthogonal by Löwdin's method, and our own script averages over energy, so counts and shares are approximate.", "A shell's centre is the mean energy of the middle 80% of its filled states, over all its element's atoms, and its marks are the means around their 10% and 90% points. Its count includes its share of the bonds, so a formally empty shell has one too.", "What a shell has below the lowest energy that is counted, as in the 2s bands of N, O and F, is left out, so its count can be short.", "Energies are from the valence-band top, and states are counted down to −12 eV, or −17 for Ba 5p. A shell may have gaps between its marks, so its centre is a mean and needn't be a level. Weight in a distant band can pull a mark far out, and the centre too.", "The shares of the highest filled and the lowest empty state are means over any states that are degenerate with them. Those within 0.3 eV can differ, since a flatter band nearby can outweigh that state.", "The empty d shells of Ba and Ca are projected on for the shares, and not for the counts.", "The d shells of Ba and Ca are wide enough to take in part of the neighbours' states, so their weight in the filled states can be too high.", "These states are calculated without spin–orbit coupling, which would split Ba 5p.", "The remaining notes are on the crystal's structure and ground state.", "The gap of a halide in r²SCAN is typically 25 to 35% too narrow, by our tests."], "caution": "Some of these results are doubtful; see the notes after them.", "structure": {"cell": {"a": 13.57, "b": 5.198, "c": 14.58, "beta": 92.08}, "sites": [["Ba", "8f", 0.192, 0.4618, 0.1179], ["Ca", "4e", 0, 0.938, 0.25], ["Mg", "4a", 0, 0, 0], ["Al", "8f", 0.116, 0.4949, 0.3785], ["F", "8f", 0.0072, 0.4403, 0.6592], ["F", "8f", 0.0663, 0.0522, 0.1192], ["F", "8f", 0.0783, 0.3124, 0.4765], ["F", "8f", 0.1124, 0.2114, 0.9492], ["F", "8f", 0.1271, 0.218, 0.3063], ["F", "8f", 0.1587, 0.3017, 0.7847], ["F", "8f", 0.2406, 0.459, 0.422]], "relaxed_in": "r²SCAN", "starting_structure": "a measured one from the Crystallography Open Database"}, "values": {"filled_shells": {"Ba 5p": {"electrons_per_atom": 5.9, "centre_eV": -8.54, "lower_mark_eV": -8.6, "upper_mark_eV": -7.5}, "Al 3p": {"electrons_per_atom": 0.5, "centre_eV": -3.11, "lower_mark_eV": -4.6, "upper_mark_eV": -2.0}, "F 2p": {"electrons_per_atom": 5.8, "centre_eV": -1.61, "lower_mark_eV": -3.4, "upper_mark_eV": -0.4}}, "shares_within_0.3_eV_of_the_valence_band_top_percent": {"F 2p": 98, "the rest": 1}, "shares_within_0.3_eV_of_the_conduction_band_bottom_percent": {"Ba 5d": 3, "F 2p": 2, "Ca 3d": 1, "Al 3p": 1, "the rest": 93}, "shares_of_the_highest_filled_state_percent": {"F 2p": 99, "the rest": 1}, "shares_of_the_lowest_empty_state_percent": {"Ba 5d": 2, "Ca 3d": 1, "the rest": 96}}, "ground_state": {"method": "r²SCAN", "program": "our DFT code", "energy_above_hull_meV_per_atom": 0, "magnetic_order": "none"}, "notes_on_the_results": {"notes": ["The highest energy at which Ba 5p holds most of the states is −8.41 eV, and the next band begins 3.70 eV above that.", "The rest of the states lies in shells that aren't named, such as most elements' outer s, or in no orbital, as between the atoms. At the conduction-band bottom it is so large that the named shells are a poor description. Most metals' empty p shells aren't projected on, so their neighbours' counts and shares take in part of that weight."]}, "run_times": {"this_property": ["Our DFT code, r²SCAN single point with density of states, 2 runs (40 atoms, 75 k-points, 576-point k-mesh for the density of states): 88 to 93 s each on 16 vCPUs (AMD EPYC).", "Of these, the runs added for the analysis of the shells (methods run: r²SCAN) used 25 vCPU-minutes.", "Of these, the runs added for the analysis of the band edges (methods run: r²SCAN) used 23 vCPU-minutes.", "A calculation may also rest on runs that weren't added for it."]}}